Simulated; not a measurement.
{"formula": "Al2Mo3O12", "space_group": "Pbcn", "property": "point defect", "of": {"defect": "Nb on Mo's site", "site": ["Mo", "8d", 0.1452, 0.1019, 0.3799]}, "method": {"name": "HSE06 supercell at one k-point, with the atoms held where r²SCAN left them after a search in PBEsol, and corrected for its size", "program": "VASP 6.6.1, with our DFT code for the band gap and the permittivities, and pydefect 0.10.1 for the correction", "known_error": "Only two deep acceptors' levels were checked, which were 0.06 and 0.13 eV deeper than measured; it binds localised holes less deeply than our study in r²SCAN, by up to 2 eV in the widest gaps."}, "notes": ["Where Nb has a partly filled d or f shell, its levels are less sure, since its structures and spins are r²SCAN's, and a hybrid too can misplace such a shell.", "This Nb has no valence electron left to give once the defect's charge is −1, so at +1 the further holes are on the host's atoms, some of which may have formed a new bond. Only the nearest neighbours are listed, so longer bonds may be left out.", "In such a compound of Mo, HSE06's gap may be too wide as well as too narrow, and the levels' depths err with it.", "The remaining notes are on the crystal's structure and ground state.", "In a wide-gap oxide of Ti, V, Nb, Ta, Mo or W, the gap in r²SCAN is typically 0 to 15% below the measured edge of absorption, by our tests."], "caution": "Some of these results are doubtful; see the notes after them.", "structure": {"cell": {"a": 12.541, "b": 9.048, "c": 9.13}, "sites": [["Al", "8d", 0.1195, 0.2502, 0.0356], ["Mo", "4c", 0, 0.5242, 0.25], ["Mo", "8d", 0.1452, 0.1019, 0.3799], ["O", "8d", 0.0208, 0.1796, 0.4239], ["O", "8d", 0.0628, 0.3652, 0.8825], ["O", "8d", 0.0965, 0.4102, 0.1667], ["O", "8d", 0.1401, 0.0906, 0.9069], ["O", "8d", 0.1722, 0.1365, 0.1935], ["O", "8d", 0.2439, 0.1802, 0.4929]], "relaxed_in": "r²SCAN", "starting_structure": "a calculated one from the Materials Project"}, "values": {"host_band_gap_eV": 5.28, "stable_charges": null, "transition_levels": [{"charges": "+2/+1", "above_valence_band_eV": null, "below_conduction_band_eV": null}, {"charges": "+1/0", "above_valence_band_eV": null, "below_conduction_band_eV": null}, {"charges": "0/-1", "above_valence_band_eV": 1.33, "below_conduction_band_eV": 3.95}]}, "ground_state": {"method": "r²SCAN", "program": "our DFT code", "energy_above_hull_meV_per_atom": 0, "magnetic_order": "none"}, "notes_on_the_results": {"notes": ["Charges from +3 to −1 were calculated, in a supercell of 68 atoms whose images lie 9.0 Å apart. There, at one mean-value k-point, away from Γ, VASP relaxed 18 defect structures with PBEsol, and then, with r²SCAN, the best at each charge that the defect held. A relaxation stops, often at its first step in the second functional, once it is predicted to gain under 4 meV more in the first or 8 meV in the second, and that gain is counted. One that runs out of steps may have up to 50 meV left. The size correction (after Kumagai and Oba) uses a static permittivity of 6.3 to 6.7 by axis. Of two sites it is on the one that is lowest at a charge of −1, by 0.03 eV in PBEsol. Its other charges were started only there, and on another site its levels may differ.", "VASP then ran HSE06 on five of the defect's structures and on the perfect cell, with the atoms held. Those are the states that were stable in r²SCAN or might become so, and the hybrid hasn't tested any other charge. The valence-band top is the perfect cell's highest level, moved by r²SCAN's step from its k-point to the true top, and the gap of 5.3 eV is HSE06's by our DFT code.", "The study in r²SCAN has these doubts. The closed shell at a charge of +1 came out unstable beside a stable open one, from whose structure it wasn't started. So a lower form or spin of it may have been missed, and its energy and levels aren't settled. By this method a hole also traps itself in the perfect crystal, by 0.45 eV, so no more than the rest of its depth binds it to the defect. The hybrid ran only on its structures, so a level beside a charge of +1 isn't settled here either.", "As the Fermi level rises through the gap, the defect's charge seems to go from +2 to +1, then 0, then −1. (+2/+1) isn't settled, and came out 1.05 eV above the valence-band top and 4.23 eV below the conduction-band bottom. (+1/0) isn't settled, and came out 1.23 eV above the valence-band top and 4.05 eV below the conduction-band bottom. (0/−1) lies 1.33 eV above the valence-band top and 3.95 eV below the conduction-band bottom.", "Counting from the valence-band top, the study from r²SCAN's energies, in the same gap, has (+2/0) unsettled at 0.75 eV; (0/−1) at 1.86 eV. That study's energy at a charge of 0 isn't plain r²SCAN's, whose self-interaction tends to spread a carrier. The trapped hole's energy is taken from its orbital, as calculated in the same structure without that carrier. Not all of that study's levels are settled.", "At a charge of −1, it has 4 O at 1.86 Å, where Mo had 4 O at 1.76 Å. At a charge of 0, with one unpaired electron and 58% of the atoms' spin on one O, it has 4 O at 1.82 to 1.95 Å, where Mo had 4 O at 1.76 Å. At a charge of +1, it has 5 O at 1.80 to 2.17 Å, where Mo had 4 O at 1.76 Å, and lies 0.9 Å off the site, and one O atom has moved 1.3 Å off its site. At a charge of +2, with one unpaired electron and 92% of the atoms' spin on two O, it has 5 O at 1.78 to 2.14 Å, where Mo had 4 O at 1.76 Å, and lies 1.1 Å off the site, and one O atom has moved 1.4 Å off its site.", "At a charge of +2, HSE06 leaves a force of 1.2 eV/Å, net of any in the perfect cell, on an atom, so that state might gain up to some tenths of an eV by relaxing. With self-interaction taken out, the study in r²SCAN traps a hole 1.86 eV from the valence-band top, at a charge of 0. Methods can differ by half an eV or more on such a carrier, even on one structure."]}, "run_times": {"this_property": ["Our DFT code, r²SCAN single point (68 atoms, 8 k-points): 30 s on 4 vCPUs (Intel Xeon).", "Our DFT code, HSE06 single point with band energies (68 atoms, 4 k-points, bands at 2 k-points): 4.0 min on 32 vCPUs (AMD EPYC).", "Our DFT code, r²SCAN single point with band energies (68 atoms, 24 k-points, bands at 4 k-points): 24 s on 16 vCPUs (AMD EPYC).", "Our DFT code, r²SCAN DFPT Γ-point phonons, permittivity and Born charges with their ground state (68 atoms, 8 k-points, further k-points of its own for the field's response): 5.5 min on 16 vCPUs (AMD EPYC).", "pydefect, finite-size charge corrections, 30 runs: 2 to 7 s each on 4 vCPUs, summing to 88 s.", "Its runs, timed or not, include those on the perfect crystal, and the semilocal search for the defect's structures."]}}